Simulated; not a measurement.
{"formula": "Ba2AgBiO6", "space_group": "C2/m", "property": "elastic stiffness", "method": {"name": "r²SCAN, from the stresses under strains of about 1% with the atoms relaxed, at 0 K", "program": "dft", "known_error": "In our tests of r²SCAN on semiconductors and insulators without moments, the bulk modulus was typically 6% from the measured one (167 crystals), and the shear modulus 4%, mostly too high (57)."}, "notes": ["The constants are the independent ones, in Voigt's notation, with x along a and y in the plane of a and b.", "The first three moduli are a polycrystal's, as Hill's means of Reuss's and Voigt's bounds, and they give the sound speeds and the Debye temperature. The hydrostatic bulk modulus is a single crystal's, in the limit of zero pressure. The minimum conductivity is Cahill's estimate of what vibrations alone would carry in the same solid fully disordered, at high temperature, and isn't the crystal's.", "An elastically stable crystal can still have unstable vibrations.", "The values leave out spin–orbit coupling.", "The remaining notes are on the crystal's structure and ground state.", "In our tests on oxides and fluorides of Cu or Ag that is beyond divalent, the gap in r²SCAN was typically 45 to 65% narrower than HSE06's, which may itself be too wide."], "caution": "Some of these results are doubtful; see the notes after them.", "values": {"bulk_modulus_GPa": 78.2, "shear_modulus_GPa": 26.7, "young_modulus_GPa": 72.0, "poisson_ratio": 0.35, "elastically_stable": true, "elastic_constants_GPa": {"C11": 101, "C12": 71.2, "C13": 52.5, "C22": 195, "C23": 80.7, "C33": 197, "C44": 35.7, "C55": 18.1, "C66": 20.2, "C15": -21.4, "C25": -12.0, "C35": -31.7, "C46": -14.2}, "density_g_per_cm3": 7.27, "hydrostatic_bulk_modulus_GPa": 56.2, "bulk_modulus_bounds_GPa": [56.2, 100], "shear_modulus_bounds_GPa": [19.5, 34.0], "universal_anisotropy_index": 4.5, "bulk_over_shear_modulus": 2.92, "young_moduli_along_x_y_z_GPa": [58.6, 127, 122], "linear_compressibilities_along_x_y_z_per_TPa": [12.2, -0.24, 5.89], "longitudinal_sound_speed_km_per_s": 3.96, "transverse_sound_speed_km_per_s": 1.92, "mean_sound_speed_km_per_s": 2.16, "debye_temperature_K": 256, "minimum_lattice_thermal_conductivity_W_per_m_K": 0.69}, "structure": {"cell": {"a": 11.107, "b": 5.771, "c": 5.784, "beta": 122.13}, "sites": [["Ag", "2a", 0, 0, 0], ["Ba", "4i", 0.2518, 0, 0.7346], ["Bi", "2d", 0, 0.5, 0.5], ["O", "4i", 0.2863, 0, 0.2326], ["O", "8j", 0.0452, 0.243, 0.2861]], "relaxed_in": "r²SCAN", "starting_structure": "a calculated one from the Alexandria database"}, "ground_state": {"method": "r²SCAN", "program": "dft", "energy_above_hull_meV_per_atom": 34, "magnetic_order": "none"}, "notes_on_the_results": {"notes": ["The crystal is so anisotropic that its polycrystal's moduli are only a rough guide."]}, "run_times": {"this_property": ["r²SCAN relaxation in a fixed cell for the elastic constants, 9 runs (10 atoms, 300 k-points): from 9 s (4 steps) to 29 s (5 steps) on 16 vCPUs (AMD EPYC), summing to 3.0 min.", "r²SCAN single point for the elastic constants (10 atoms, 300 k-points): 11 s on 4 vCPUs (AMD EPYC).", "Together these used 48 vCPU-minutes."]}}